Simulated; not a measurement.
{"material": "amorphous Sc₀.₆Ti₀.₄O₁.₇ on Ge", "family": "amorphous insulators on silicon, germanium and other cubic channels", "design": {"channel": "Ge", "host": "Sc", "guest": "Ti", "share": 0.4, "nitrogen": 0}, "what": "one cell of amorphous Sc₀.₆Ti₀.₄O₁.₇", "formula": "Sc24Ti16O68", "method": "Quenched from the melt with the learned potential PET-MAD, which also gave the vibrations, and relaxed with its cell in r²SCAN (our DFT code). The gap with vibrations is from one snapshot, so its difference from the gap at rest is noisy. A gap is at Γ. It passes over one filled level for every 20 anions, and up to as many empty ones that are spread over fewer than ten atoms. The optical permittivity is from r²SCAN in VASP.", "check_against_measurements": {"summary": "This method failed its check, against internal photoemission from one group on 12 channels and photoemission from seven groups on silicon. Between channels, a change in the insulator's conduction edge over the channel's valence edge was 0.68 eV off (root mean square), where 0.5 was allowed and predicting no change gives 0.70. A change of insulator was 0.69 eV off for electrons, against 0.64, and 0.87 for holes, against 0.92. Without silica, both were about twice as far off as predicting no change. Against internal photoemission, the conduction edges of insulators other than silica lay 0.5 eV too low on silicon, on average, and 0.5 eV too high on germanium. Barriers for holes were 0.7 eV too high on average, and Al₂O₃'s and HfO₂'s on silicon 0.9 to 2.3 eV too high. Nine of the alloy channels weren't compared, SiGe among them. The channel's gap, which the barrier for electrons subtracts, is unchecked, as are the density, the permittivity and the bonds.", "properties": {}}, "caveats": ["By our own rule, a cell is partly crystallised if its cations' strongest Bragg peak is over half a perfect crystal's. Glassy ones have 0.15 to 0.4 of it, and some lie between.", "The hybrid's gaps of these glasses can miss those of real films by about 2 eV either way. Silica's is 9.9 eV against a measured 8.9 (Afanas'ev and Stesmans, 2000)."], "quench_ps": 13.8, "partly_crystallised": false, "density_g_cm3": 3.612, "optical_permittivity_zz": 4.526, "gap_ev": {"r2scan": 3.754, "hse06": 4.995, "dielectric_dependent_pbe0": 5.476, "dielectric_dependent_pbe0_with_vibrations": 5.206}, "cations": {"Sc": {"anions_around": 5.958, "median_bond_angstrom": 2.109}, "Ti": {"anions_around": 5.25, "median_bond_angstrom": 1.898}}, "largest_force_left_ev_angstrom": 0.035, "structure_from_learned_potential": {"lattice_angstrom": [[11.134, 0.0, 0.0], [0.0, 11.134, 0.0], [0.0, 0.0, 11.134]], "sites_fractional": [["Ti", 0.9984, 0.2435, 0.8348], ["Sc", 0.1634, 0.659, 0.4812], ["Ti", 0.056, 0.9056, 0.941], ["O", 0.4103, 0.1355, 0.8127], ["Sc", 0.5316, 0.9666, 0.8082], ["O", 0.6108, 0.2781, 0.9241], ["Sc", 0.7894, 0.1137, 0.5014], ["Ti", 0.3978, 0.7979, 0.2935], ["O", 0.1179, 0.1722, 0.734], ["O", 0.9268, 0.8137, 0.9251], ["O", 0.8374, 0.554, 0.968], ["Ti", 0.3645, 0.1077, 0.9758], ["O", 0.9664, 0.3505, 0.7096], ["O", 0.909, 0.1081, 0.8569], ["O", 0.9409, 0.0196, 0.5745], ["O", 0.7471, 0.8833, 0.2123], ["Ti", 0.9883, 0.8837, 0.6519], ["O", 0.7561, 0.1176, 0.0687], ["Sc", 0.3026, 0.1279, 0.2991], ["Ti", 0.7117, 0.4433, 0.8955], ["Sc", 0.6195, 0.9788, 0.3203], ["Sc", 0.3469, 0.834, 0.9872], ["O", 0.738, 0.3833, 0.1239], ["O", 0.4695, 0.5672, 0.706], ["Ti", 0.5645, 0.2369, 0.728], ["O", 0.2133, 0.0351, 0.5574], ["O", 0.2691, 0.5106, 0.4226], ["Sc", 0.2022, 0.4265, 0.0321], ["Sc", 0.1408, 0.6803, 0.159], ["O", 0.6941, 0.5738, 0.7974], ["O", 0.2142, 0.4547, 0.7021], ["O", 0.481, 0.0878, 0.4011], ["O", 0.0824, 0.8175, 0.5392], ["O", 0.124, 0.1194, 0.3515], ["O", 0.2549, 0.5352, 0.1769], ["Ti", 0.8744, 0.5549, 0.4195], ["O", 0.2829, 0.6594, 0.6131], ["Sc", 0.2482, 0.0421, 0.7403], ["O", 0.4066, 0.9445, 0.6738], ["Sc", 0.8723, 0.5125, 0.1463], ["Ti", 0.7033, 0.2478, 0.208], ["O", 0.3611, 0.2853, 0.374], ["O", 0.0976, 0.2787, 0.9664], ["O", 0.954, 0.4583, 0.3054], ["O", 0.6406, 0.1856, 0.5822], ["Ti", 0.7597, 0.1677, 0.9157], ["Sc", 0.5385, 0.6554, 0.8617], ["O", 0.948, 0.2053, 0.1967], ["O", 0.4627, 0.4354, 0.2007], ["O", 0.2874, 0.9463, 0.3383], ["O", 0.0231, 0.0094, 0.0682], ["Sc", 0.1155, 0.9253, 0.3886], ["O", 0.2421, 0.0039, 0.9249], ["O", 0.6583, 0.0931, 0.7985], ["O", 0.0936, 0.9229, 0.7733], ["O", 0.9187, 0.2233, 0.4661], ["O", 0.3108, 0.7574, 0.1497], ["O", 0.6224, 0.6897, 0.5544], ["O", 0.7662, 0.596, 0.2774], ["O", 0.4953, 0.8992, 0.2286], ["O", 0.3562, 0.7577, 0.8236], ["Sc", 0.4225, 0.6005, 0.1091], ["O", 0.1433, 0.7739, 0.9918], ["O", 0.4955, 0.7314, 0.0131], ["Sc", 0.8746, 0.0348, 0.1833], ["Sc", 0.6349, 0.5177, 0.6301], ["Sc", 0.4446, 0.7524, 0.6407], ["O", 0.5183, 0.4644, 0.4826], ["O", 0.2792, 0.1095, 0.1265], ["O", 0.5654, 0.4964, 0.9823], ["O", 0.9448, 0.6987, 0.1579], ["O", 0.8478, 0.8043, 0.6754], ["O", 0.4446, 0.2999, 0.6329], ["Sc", 0.5233, 0.2665, 0.4614], ["Ti", 0.0743, 0.4295, 0.6226], ["Sc", 0.3625, 0.4725, 0.5881], ["Ti", 0.8549, 0.7808, 0.2688], ["O", 0.367, 0.2935, 0.0041], ["O", 0.3053, 0.5449, 0.9488], ["O", 0.8493, 0.7312, 0.4366], ["O", 0.4238, 0.8091, 0.4649], ["O", 0.6504, 0.3276, 0.3422], ["O", 0.6963, 0.9375, 0.4843], ["O", 0.0561, 0.5385, 0.0505], ["O", 0.9586, 0.9096, 0.2965], ["O", 0.583, 0.8045, 0.7611], ["Sc", 0.0732, 0.156, 0.554], ["Sc", 0.2393, 0.6202, 0.7973], ["Sc", 0.0241, 0.2909, 0.3373], ["Ti", 0.3044, 0.4182, 0.293], ["O", 0.7668, 0.4858, 0.5033], ["O", 0.5539, 0.213, 0.1529], ["O", 0.1223, 0.3266, 0.5067], ["O", 0.0162, 0.5572, 0.5262], ["O", 0.0537, 0.6179, 0.8073], ["O", 0.1528, 0.745, 0.3275], ["Sc", 0.3788, 0.9778, 0.5005], ["Sc", 0.1039, 0.1681, 0.1104], ["O", 0.4873, 0.6536, 0.2774], ["O", 0.7488, 0.1086, 0.3141], ["Sc", 0.5986, 0.5128, 0.3278], ["Ti", 0.5124, 0.3409, 0.0514], ["Ti", 0.9733, 0.6489, 0.9399], ["Ti", 0.7407, 0.7953, 0.5531], ["O", 0.6637, 0.3671, 0.7346], ["O", 0.1817, 0.322, 0.2153], ["O", 0.4674, 0.9815, 0.9817], ["O", 0.839, 0.3159, 0.9013]]}, "structure_after_r2scan": {"lattice_angstrom": [[10.6, -0.161, 0.064], [-0.161, 11.268, -0.468], [0.064, -0.468, 11.31]], "sites_fractional": [["Ti", 0.9936, 0.2581, 0.8419], ["Sc", 0.1869, 0.6733, 0.4896], ["Ti", 0.0815, 0.9158, 0.9334], ["O", 0.4152, 0.1338, 0.806], ["Sc", 0.5092, 0.9596, 0.7968], ["O", 0.6057, 0.2677, 0.9296], ["Sc", 0.784, 0.126, 0.4744], ["Ti", 0.3417, 0.7898, 0.2939], ["O", 0.1071, 0.1921, 0.7325], ["O", 0.9535, 0.8014, 0.9476], ["O", 0.8487, 0.5284, 0.9787], ["Ti", 0.3636, 0.131, 0.9829], ["O", 0.9636, 0.3775, 0.7269], ["O", 0.92, 0.1138, 0.8752], ["O", 0.9478, 0.0278, 0.5438], ["O", 0.736, 0.85, 0.1954], ["Ti", 0.9854, 0.9052, 0.6372], ["O", 0.7427, 0.0888, 0.0604], ["Sc", 0.3059, 0.114, 0.3026], ["Ti", 0.7134, 0.4344, 0.8903], ["Sc", 0.6041, 0.9486, 0.2987], ["Sc", 0.4021, 0.8419, 0.0312], ["O", 0.7232, 0.3536, 0.1356], ["O", 0.4751, 0.5664, 0.7015], ["Ti", 0.5549, 0.2239, 0.726], ["O", 0.2182, 0.067, 0.5609], ["O", 0.29, 0.5109, 0.4122], ["Sc", 0.2386, 0.4332, 0.9627], ["Sc", 0.1392, 0.6385, 0.1605], ["O", 0.7065, 0.574, 0.8055], ["O", 0.2124, 0.4669, 0.7819], ["O", 0.4713, 0.0714, 0.4027], ["O", 0.0898, 0.8324, 0.5296], ["O", 0.1186, 0.1358, 0.3682], ["O", 0.2585, 0.5016, 0.1456], ["Ti", 0.8936, 0.5621, 0.4317], ["O", 0.2642, 0.6431, 0.6452], ["Sc", 0.2388, 0.0647, 0.7407], ["O", 0.3679, 0.9313, 0.6792], ["Sc", 0.8353, 0.5026, 0.1602], ["Ti", 0.7118, 0.213, 0.2129], ["O", 0.3674, 0.2799, 0.3601], ["O", 0.0905, 0.3072, 0.9721], ["O", 0.9438, 0.459, 0.2988], ["O", 0.6348, 0.1688, 0.5852], ["Ti", 0.752, 0.1527, 0.9173], ["Sc", 0.5346, 0.6336, 0.8758], ["O", 0.9273, 0.1927, 0.1912], ["O", 0.4791, 0.445, 0.2164], ["O", 0.2591, 0.9412, 0.3507], ["O", 0.0368, 0.005, 0.0724], ["Sc", 0.0799, 0.961, 0.4039], ["O", 0.2078, 0.0838, 0.9255], ["O", 0.6585, 0.0827, 0.7947], ["O", 0.0871, 0.9384, 0.768], ["O", 0.9235, 0.245, 0.4785], ["O", 0.2994, 0.7318, 0.1341], ["O", 0.604, 0.6693, 0.5241], ["O", 0.7317, 0.5962, 0.2751], ["O", 0.4449, 0.9014, 0.2116], ["O", 0.4283, 0.7733, 0.8298], ["Sc", 0.4415, 0.5957, 0.1166], ["O", 0.2142, 0.8247, 0.9428], ["O", 0.5358, 0.726, 0.0345], ["Sc", 0.8683, 0.9976, 0.159], ["Sc", 0.6437, 0.5097, 0.6356], ["Sc", 0.4409, 0.7372, 0.637], ["O", 0.5209, 0.4404, 0.495], ["O", 0.2839, 0.1155, 0.1306], ["O", 0.5847, 0.4891, 0.9971], ["O", 0.945, 0.665, 0.171], ["O", 0.846, 0.8192, 0.6587], ["O", 0.4302, 0.2847, 0.6345], ["Sc", 0.5211, 0.2539, 0.4635], ["Ti", 0.0764, 0.4764, 0.674], ["Sc", 0.3503, 0.4482, 0.5966], ["Ti", 0.8456, 0.7625, 0.2702], ["O", 0.3735, 0.3062, 0.0103], ["O", 0.3628, 0.5712, 0.9392], ["O", 0.8518, 0.7263, 0.4312], ["O", 0.3655, 0.7856, 0.473], ["O", 0.6853, 0.2649, 0.3677], ["O", 0.6834, 0.9189, 0.4547], ["O", 0.1117, 0.5918, 0.9797], ["O", 0.9557, 0.8968, 0.2827], ["O", 0.599, 0.8486, 0.6736], ["Sc", 0.0891, 0.2015, 0.5559], ["Sc", 0.2436, 0.6572, 0.8317], ["Sc", 0.0047, 0.2883, 0.3255], ["Ti", 0.3049, 0.407, 0.2834], ["O", 0.7775, 0.4925, 0.509], ["O", 0.5455, 0.2026, 0.1611], ["O", 0.1685, 0.3701, 0.5668], ["O", 0.0321, 0.5646, 0.5288], ["O", 0.0344, 0.6266, 0.7728], ["O", 0.1767, 0.7135, 0.3211], ["Sc", 0.3625, 0.9673, 0.5085], ["Sc", 0.1047, 0.1775, 0.0911], ["O", 0.4705, 0.6774, 0.2863], ["O", 0.7511, 0.0678, 0.2944], ["Sc", 0.5708, 0.5579, 0.3673], ["Ti", 0.5411, 0.3364, 0.0763], ["Ti", 0.9626, 0.6394, 0.918], ["Ti", 0.7104, 0.8051, 0.5544], ["O", 0.6484, 0.3658, 0.7382], ["O", 0.1643, 0.3114, 0.2293], ["O", 0.4627, 0.9989, 0.9733], ["O", 0.8287, 0.308, 0.8979]]}, "run_times": ["r²SCAN and HSE06 on the channel's crystal in our DFT code (8 atoms): 44 s on 16 vCPUs (Intel Xeon).", "melt, quench and vibrations of the glass with PET-MAD, 6 runs (108 atoms): 1,281 to 2,616 s each on 4 vCPUs (AMD EPYC, Intel Xeon).", "r²SCAN relaxation of the glass in our DFT code, 6 runs (108 atoms): 129 to 663 s each on 16 vCPUs (AMD EPYC, Intel Xeon).", "levels of the glass in our DFT code, once with HSE06 and twice with dielectric-dependent PBE0, 6 runs (108 atoms): 391 to 522 s each on 16 vCPUs (AMD EPYC, Intel Xeon).", "melt and quench of the insulator on the channel with PET-MAD, 10 runs (231 atoms): 575 to 1,794 s each on 16 vCPUs (AMD EPYC, Intel Xeon).", "r²SCAN relaxation of the stack in our DFT code, 10 runs (231 atoms): 480 to 847 s each on 16 vCPUs (Intel Xeon)."]}